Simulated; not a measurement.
{"formula": "Ba4Ti3O10", "space_group": "Fmm2", "property": "doping limits", "method": {"name": "r²SCAN supercells of the charged native defects, at one k-point, corrected for their size, and set against HSE06's band edges", "program": "VASP 6.6.1, with our DFT code for the band edges and the permittivity, and pydefect 0.10.1 for the correction", "known_error": "Where two crystals' limits differed by 0.75 eV or more, the one with the lower value had reached the higher measured carrier density in 26 of 26 p-type pairs, mostly against three oxides, and 36 of 47 n-type ones, and in wide gaps the limits can be too hopeful by 0.7 eV or more."}, "notes": ["The limits are from vacancies of Ba, Ti and O; interstitial Ba, Ti and O; the antisites O on Ba, O on Ti, Ba on O, Ti on O and Ti on Ba. Of the sites of O, only three were calculated. Net charges are in brackets, with any spin. With its electrons paired, each is taken at its usual charges, or, if it has none, at growing charges of both signs, up to one that is too great for it, and beyond 4 only as far as its ions' full charges lead. Unpaired electrons are tried where one of those states has a level for them. A listed state needn't be the defect's stable one anywhere in the gap, and at a high charge may include carriers that the host traps beside it. The supercell has 85 atoms, and its images lie 9.0 Å apart. There, at one mean-value k-point, away from Γ, VASP relaxed 102 defect structures with PBEsol, and then, with r²SCAN, each defect's best at each charge that it held. A relaxation stops, often at its first step in the second functional, once it is predicted to gain under 4 meV more in the first or 8 meV in the second, and that gain is counted. One that runs out of steps may have up to 50 meV left. The size correction (after Kumagai and Oba) uses a static permittivity of 29 to 44 by axis.", "A limit is the Fermi level at which the first of these native defects costs nothing, and says nothing of whether a dopant dissolves or is shallow.", "The remaining notes are on the crystal's structure and ground state.", "The gap in r²SCAN is typically 20 to 30% too narrow, by our tests."], "caution": "Some of these results are doubtful; see the notes after them.", "structure": {"cell": {"a": 5.701, "b": 29.168, "c": 5.722}, "sites": [["Ba", "8c", 0, 0.0677, 0], ["Ba", "8c", 0, 0.2016, 0.0016], ["Ti", "4a", 0, 0, 0.4855], ["Ti", "8c", 0, 0.1374, 0.4879], ["O", "8c", 0, 0.068, 0.5158], ["O", "8c", 0, 0.2036, 0.5152], ["O", "8d", 0.244, 0, 0.2691], ["O", "16e", 0.2446, 0.1369, 0.2669]], "relaxed_in": "r²SCAN", "starting_structure": "a calculated one from the Materials Project"}, "values": {"host_band_gap_eV": 3.84, "p_type_limit_above_valence_band_eV": 1.12, "n_type_limit_below_conduction_band_eV": -0.78, "growth_for_these_limits": "the best for each doping", "are_only_lower_bounds": true}, "ground_state": {"method": "r²SCAN", "program": "our DFT code", "energy_above_hull_meV_per_atom": 3, "magnetic_order": "none"}, "notes_on_the_results": {"notes": ["Aligned by the mean electrostatic potential, HSE06's valence-band top lies 0.72 eV below r²SCAN's, and its conduction-band bottom 0.43 eV above r²SCAN's, whose gap is 2.69 eV with the supercell's settings. HSE06 can make a gap this wide too narrow, and both limits too hopeful. In our tests the limits were up to 0.7 eV too hopeful in main-group oxides and nitrides, and the gaps fell shortest in salts, while those of titanates and a tantalate were about right. The chemical potentials are bounded by the crystal's competing phases, calculated in our DFT code with r²SCAN at 0 K, and by O₂ at 1000 K and 1 bar, with free energies from CODATA and the NIST-JANAF tables. Any lower form of its own formula is ignored. These energies put the crystal 3 meV per atom above its competing phases of other formulas, which is within the functional's error, so it is taken as level with them, which narrows the chemical potentials' range or fixes them.", "p-type limit: 1.12 eV, counted from the valence-band top into the gap. With the Fermi level there, the O vacancy (2+) costs nothing. This is with chemical potentials, counted from the elements at 0 K, of −4.86 eV for Ba, −8.88 eV for Ti and −1.10 eV for O, in equilibrium with O₂ gas at 1000 K and 1 bar, solid Ba₂TiO₄ from the Materials Project and solid BaTiO₃ from the Materials Project.", "In that growth, with the Fermi level at the valence-band top, the formation energies, in the order in which the donors would pin it, are −2.23 eV for the O vacancy (2+), −0.81 eV for Ti on O (6+), −0.51 eV for interstitial Ti (4+), 0.02 eV for Ti on Ba (2+), 0.96 eV for Ti on O (5+, spin 1/2), 2.22 eV for Ba on O (4+), 4.03 eV for Ti on O (4+, spin 1), 1.06 eV for the O vacancy (+, spin 1/2), 5.39 eV for Ba on O (3+, spin 1/2), 3.93 eV for interstitial Ba (2+), 8.23 eV for Ti on O (3+, spin 1/2), 3.13 eV for Ti on Ba (+, spin 1/2), 8.82 eV for Ba on O (2+) and 11.46 eV for Ti on O (2+). Around the O vacancy (2+), its 2 nearest Ti (at first 1.99 to 2.03 Å away) move about 0.25 Å outwards.", "n-type limit: −0.78 eV, counted from the conduction-band bottom into the gap, and so inside the band. Only with the Fermi level there would the Ti vacancy (4−) cost nothing. This is with chemical potentials, counted from the elements at 0 K, of −0.55 eV for Ba, −0.27 eV for Ti and −5.41 eV for O, in equilibrium with solid Ba₂TiO₄ from the Materials Project, solid BaTiO₃ from the Materials Project and solid Ti₂O from the Materials Project.", "In that growth, with the Fermi level at the conduction-band bottom, the formation energies, in the order in which the acceptors would pin it, are 3.12 eV for the Ti vacancy (4−), 1.64 eV for the Ba vacancy (2−), 4.71 eV for O on Ba (4−), 3.10 eV for interstitial O (2−), 5.50 eV for the Ti vacancy (3−, spin 1/2), 7.21 eV for O on Ba (3−, spin 1/2), 10.43 eV for O on Ti (4−), 7.76 eV for O on Ba (2−), 8.09 eV for Ti on O (2−), 12.39 eV for O on Ti (3−, spin 1/2), 4.94 eV for interstitial O (−, spin 1/2), 13.74 eV for O on Ti (2−), 9.95 eV for O on Ba (−, spin 1/2) and 16.07 eV for O on Ti (−, spin 1/2). Around the Ti vacancy (4−), its 6 nearest O (at first 1.88 to 2.16 Å away) move by 0.2 to 0.4 Å outwards.", "O on Ba (2+), O on Ba (+), O on Ti (2+) and O on Ti (+) are left out, since each doesn't hold that charge here, and takes electrons from the valence band or from distant atoms. O on Ti (6−), O on Ti (5−), Ba on O (2−), Ba on O (−), Ti on O (4−), Ti on O (−) and Ti on O (3−) are left out, since each doesn't hold that charge here, and gives electrons to the conduction band or to distant atoms. Whether a defect holds a charge was tested only in PBEsol or r²SCAN, so a state that is left out might be held with the Fermi level between r²SCAN's band edge and HSE06's. The n-type limit lies beyond r²SCAN's own band edge, so such a state could pin the Fermi level sooner. A hole or an electron in a wide orbital that is made of a band's own states is taken to move with that band's edge from r²SCAN to HSE06. The formation energies above include that change, which is 0.43 eV for Ti on O (3+, spin 1/2). Far inside a band, a charge state that wasn't calculated can form first. So may one that the defect doesn't hold at the band's edge. Such a limit can therefore be too hopeful, by up to about 1 eV.", "A self-trapped electron in the perfect crystal, which isn't counted here, costs nothing with the Fermi level 0.37 eV below the conduction-band bottom, so by this method it pins the Fermi level there first."]}, "run_times": {"this_property": ["Our DFT code, r²SCAN single point (17 atoms, 40 k-points): 17 s on 4 vCPUs (AMD EPYC).", "Our DFT code, HSE06 single point with band energies (17 atoms, 49 k-points, bands at 4 k-points): 2.2 min on 16 vCPUs (AMD EPYC).", "Our DFT code, r²SCAN single point with band energies (17 atoms, 81 k-points, bands at 4 k-points): 24 s on 4 vCPUs (AMD EPYC).", "Our DFT code, r²SCAN DFPT Γ-point phonons, permittivity and Born charges with their ground state (17 atoms, 60 k-points, further k-points of its own for the field's response): 45 s on 16 vCPUs (AMD EPYC).", "pydefect, finite-size charge corrections, 132 runs: 2 to 4 s each on 4 vCPUs, summing to 5.8 min.", "Its runs, timed or not, include those on the perfect crystal, and any on an element, but not those behind its hull of competing phases."]}}